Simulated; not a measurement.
{"defect": "a vacancy of O", "passivant": "F", "place": "1.5 Å into the monoclinic HfO₂ from interface 1, monoclinic HfO₂(001) under amorphous SiO₂", "stack": "monoclinic HfO₂(001) on amorphous SiO₂", "series": ["the passivants of one O vacancy (at O129, a vacancy of O) in a stack of monoclinic HfO₂(001) on amorphous SiO₂, by the passivant", "F at the O vacancy of monoclinic HfO₂ in a stack of monoclinic HfO₂(001) on amorphous SiO₂, by its depth at interface 1, monoclinic HfO₂(001) under amorphous SiO₂"], "model": "The clean cell has 267 atoms and is 11.5 × 11.6 Å in the plane. It repeats 13 Å of monoclinic HfO₂ and 14 Å of amorphous SiO₂, with no vacuum. The periodic stack has 13 Å of monoclinic HfO₂(001), at its own lattice, and 14 Å of amorphous SiO₂, with two abrupt interfaces and no hydrogen. The glass was melted and quenched between the crystal's faces, with springs to keep the crystal whole, on the learned potential NEP89, and then annealed on the learned potential PET-MAD, while a restraint kept the layers from polarising along the normal. This one was chosen from 8 that r²SCAN relaxed, by their energies, gaps, built-in fields and odd coordinations. r²SCAN aged it by keeping whichever of 377 local disturbances lowered it, and relaxed its atoms and its period. It is one model of many possible local structures.", "method": "Plane-wave PAW DFT in our DFT code, with waves that fade out about a cutoff of 510 eV and end at 561, the one k-point (¼, ¼, ¼) and 0.01 eV of Gaussian smearing. The meta-GGA r²SCAN and the screened hybrid HSE06 each relaxed all the atoms, at a fixed lattice. The learned potential PET-MAD, which knows no charge, relaxed 36 starts of the bare defect and 44 with the passivant, and proposed their forms. Rough neutral single points, and then the relaxed states' orbitals, suggested which charges could be stable with the Fermi level between about -0.5 and 6.9 eV on HSE06's scale below. No charge past ±4 was tried, nor past ±2 in a cell that differs from the clean one only by an O atom or an added H. r²SCAN relaxed the likeliest forms, and any that were built by rule, with the charge +2, +1, 0, −1 or −2 when bare and +1, 0 or −1 with the passivant. In each charge that the bare defect or the passivated one held, it also relaxed any new form among the lowest two that another learned potential found from those forms and 32 or more distortions. For the bare and the passivated defect that search had two rounds, whose starts and forms are counted together, repeats included. The second had more and other distortions, and handed up to twice as many forms to r²SCAN. HSE06 relaxed the lowest of them, and further starts. Each charge's lowest state was then solved again with a free spin and a search for lower electronic states. A charge counts only if it stays at the defect, and its periodic images are removed by this study's own solution of Komsa and Pasquarello's model for layered dielectrics. The single points are only of the charges that HSE06 holds. So small a cell can't show a shallow level. A layer's band edges are calculated apart, in the same functional on a k-mesh, and lined up by the potential at its inner atoms. They are the bulk material's, and lack a thin layer's confinement, though a monolayer's are those of the lone sheet. A crystal's have r²SCAN's shift from spin–orbit coupling, which nothing else has, and a glass's lie in the tails of its bands. No energy has vibrations or temperature.", "known_errors": "Against 10 measured activation energies of H₂'s reaction with dangling bonds and of the H's loss, with zero-point terms, HSE06 was 0.35 eV off on average (16% of their size). That missed our marks, but beat predicting no change between like cases. The others' mean misses were: HISS 0.36 eV (17%), r²SCAN 0.39 eV (18%). At the Si and Ge of a channel, its barriers counted from H₂ in the gas were on average 0.33 eV too low (21%), and its energies to free an H atom 0.48 eV too high (18%). Some of the measured barriers count from H₂ dissolved in the oxide, which could move that first error by 0.1 eV (6%) either way. Those are all in Si, SiGe, SiC or SiO₂, and no other material's, passivant's or step's energy was checked. r²SCAN's anharmonic X–H stretches were on average 2.6% from 12 measured ones, some of them on free surfaces. That failed our check, as it did no better between like cases than predicting no change. Against 10 measured levels of dangling bonds at Si and SiC under SiO₂, HSE06 was 0.58 eV off on average (28% of the gap). That failed our check, as it did no better between like cases than predicting no change. On Si its +1/0 levels were on average 0.31 eV too low (28%), and its 0/−1 levels 0.13 eV too high (12%). On SiC those of a C adatom over a second-layer C, which may not be the measured centre, were 2.01 eV too high (62%). Against 46 measured levels of main-group defects in bulk crystals, placed in the middle of such stacks' channels, HSE06 gave a value for 43, and was 0.13 eV off on average (7% of the gap). That missed our marks, but beat predicting no change between like cases. Against 24 measured levels of transition metals placed likewise, HSE06 was 0.18 eV off on average (13% of the gap). That passed our check. Against 9 measured levels in insulators, which are less surely assigned, HSE06 gave a value for 7, and was 0.54 eV off on average (8% of the insulator's calculated gap), mostly too low. That missed our marks, but beat predicting no change between like cases. Against 36 measured valence offsets at insulators, HSE06 was 0.73 eV off on average (36% of their size), mostly too low. That missed our marks, but beat predicting no change between like cases. HSE06's isotropic hyperfine couplings were a median of 22% from 9 measured ones. That missed our marks, but beat predicting no change between like cases. This stack's HSE06 barrier for holes from monoclinic HfO₂ into amorphous SiO₂, as a mean over its interfaces, is 0.44 eV (43%) under the median of 2 laboratories' measurements. A 4×4 k-mesh moved r²SCAN's formation energies of seven defects by up to 0.03 eV (about 1%) in a stack on Si that is 12 Å wide, and a Si vacancy's by 0.18 eV (about 5%) in one of 11 Å. The search for forms had one round unless the method says two, and it can miss a lower one, above all in a glass. After one round, a harder search put some charge over 0.1 eV lower in r²SCAN in 18 of 70 random defects, by 0.55 eV on average (19% of those formation energies) and up to 1.3. After two, a third round did so in 8 of 50 others, by 0.47 eV on average (23% of those formation energies) and up to 1.0. A state with fewer than two unpaired electrons had our DFT code's light search for lower electronic states, and its standard one lowered none of 180 such states. In 139 defects, VASP's r²SCAN levels on the same structures differed by 0.02 eV on average (0.8% of the first layer's HSE06 gap). In 73 cases drawn at random, a wider search from another seed found a passivated form over 0.1 eV lower in r²SCAN for 21, by up to 3.44 eV (74% of its binding energy). In 69 cases, VASP's r²SCAN binding energy on the same structures differed by 0.03 eV on average (0.5%).", "notes": ["The lone interstitial: In HSE06's charge −1 it brings the new bonds Hf23–F268, Hf33–F268 and Hf36–F268. Charge +2 and +1 is lower in part of the gap, with holes in a new bond between two of the stack's anions beside the F.", "Bare: At a level outside the gap of monoclinic HfO₂, one of the two charges would in time give its carrier to those bands. It stays at the defect here, since this thin cell's gap is wider or its own atoms hold it."], "conventions": "Edges, levels and orbitals count from each functional's own valence edge of monoclinic HfO₂, where that layer comes nearest to the bare defect, though a lone interstitial inside that layer counts from the edge at its own place. A built-in field makes that edge vary with depth, which moves any energy that changes the charge. A binding energy is what it takes to remove the passivant, and a reaction energy is negative where passivation gives energy off. An energy at an edge or at mid-gap has the Fermi level there in monoclinic HfO₂, and each defect in its lowest held charge. Atoms keep their numbers in the clean stack, added ones follow those, and z runs across the layers. Each near atom is at its periodic image nearest the defect, so a bond may cross the cell's edge. An IAO charge is an atom's charge in our DFT code's intrinsic atomic orbitals.", "band_edges_eV": {"HSE06": {"monoclinic HfO₂": {"valence": 0.0, "conduction": 5.68}, "amorphous SiO₂": {"valence": -0.55, "conduction": 6.93}}, "HISS": {"monoclinic HfO₂": {"valence": 0.0, "conduction": 6.51}, "amorphous SiO₂": {"valence": -0.62, "conduction": 7.92}}, "TASK": {"monoclinic HfO₂": {"valence": 0.0, "conduction": 5.51}, "amorphous SiO₂": {"valence": -0.48, "conduction": 8.02}}, "r²SCAN": {"monoclinic HfO₂": {"valence": 0.0, "conduction": 4.58}, "amorphous SiO₂": {"valence": -0.45, "conduction": 5.91}}, "G₀W₀ from HSE06, in the bulk crystal, on HSE06's scale, with no like correction to the defect's levels": {"known_error": "G₀W₀'s edges aren't shown to be better than the hybrids'. It has no vertex terms or vibrations, its gap of Si is 1.41 eV, or 26% over the 1.12 measured at room temperature, and a start from r²SCAN made seven crystals' gaps 6 to 15% narrower.", "monoclinic HfO₂": {"valence": -0.84, "conduction": 5.76}}}, "binding_energy_eV": {"against a free F atom": {"with both in charge +1": {"HSE06": 7.27, "HISS": 7.48, "r²SCAN": 7.53}, "with both in charge 0": {"HSE06": 6.11, "HISS": 6.27, "r²SCAN": 6.47}, "with both in charge −1": {"HSE06": 6.84, "HISS": 6.9, "r²SCAN": 7.22}, "at the valence edge": {"HSE06": 3.88, "HISS": 3.55, "r²SCAN": 4.94}, "at mid-gap": {"HSE06": 6.72, "HISS": 6.81, "r²SCAN": 7.23}, "at the conduction edge": {"HSE06": 6.84, "HISS": 6.9, "r²SCAN": 7.19}}, "against interstitial F, as found at one place 3.4 Å into the monoclinic HfO₂": {"at the valence edge, with that as the fluoride ion": {"HSE06": 4.54, "r²SCAN": 4.44}, "at mid-gap, with that as the fluoride ion": {"HSE06": 4.54, "r²SCAN": 4.44}, "at the conduction edge, with that as the fluoride ion": {"HSE06": 1.82, "r²SCAN": 2.11}, "at the valence edge, with that in its lowest charge, which in HSE06 is +2": {"HSE06": -1.13, "r²SCAN": 1.27}}}, "reaction_energy_at_mid-gap_eV": {"exchanging atoms with F₂ molecules": {"HSE06": -5.94, "HISS": -6.16, "r²SCAN": -6.37}, "from HF, giving off 1/2 H₂": {"HSE06": -3.04, "HISS": -3.12, "r²SCAN": -3.56}}, "effect on the gap of monoclinic HfO₂": {"bare, it has a deep level in the gap; with the passivant, it has a deep level in the gap": ["HSE06", "HISS", "TASK", "r²SCAN"]}, "lowest_held_charges_as_the_Fermi_level_rises_through_that_gap": {"bare": {"HSE06": ["+2", "+1", "0", "−1"], "HISS": ["+2", "+1", "0", "−1"], "TASK": ["+2", "+1", "0", "−1"], "r²SCAN": ["+2", "+1", "0"]}, "passivated": {"HSE06": ["+1", "−1"], "HISS": ["+1", "−1"], "TASK": ["+1", "−1"], "r²SCAN": ["+1", "−1"]}}, "charge_transition_levels_eV": {"bare": {"+2/+1": {"HSE06": 3.39, "HISS": 3.93, "TASK": 3.09, "r²SCAN": 2.59}, "+1/0": {"HSE06": 3.98, "HISS": 4.61, "TASK": 3.77, "r²SCAN": 3.27}, "0/−1": {"HSE06": 5.43, "HISS": 6.09, "TASK": 5.03, "r²SCAN": 4.62}, "−1/−2": {"HSE06": 5.89, "HISS": 6.81, "TASK": 5.74, "r²SCAN": 5.03}}, "passivated": {"+1/0, which are never the lowest together in HSE06": {"HSE06": 5.14, "HISS": 5.82, "TASK": 4.85, "r²SCAN": 4.32}, "+1/−1": {"HSE06": 4.92, "HISS": 5.64, "TASK": 4.68, "r²SCAN": 4.09}, "0/−1, which are never the lowest together in HSE06": {"HSE06": 4.7, "HISS": 5.46, "TASK": 4.52, "r²SCAN": 3.87}}}, "agreement_of_the_functionals": {"spread_of_the_binding_energy_at_mid-gap": "0.51 eV, or 8% of HSE06's binding energy", "all_give_the_reaction_with_the_elements_one_sign": true}, "bare_at_mid-gap_in_HSE06": [{"charge": "+2", "net_spin_moment_mu_B": 0, "atoms": [{"atom": "Hf43", "bonds_angstrom": {"O111": 1.945, "O93": 2.041, "O133": 2.143, "O108": 2.147, "O141": 2.261, "O253": 2.266}, "iao_charge": 1.62, "iao_charge_in_the_clean_stack": 1.63}, {"atom": "Hf47", "bonds_angstrom": {"O241": 1.987, "O245": 2.008, "O138": 2.077, "O117": 2.178, "O105": 2.227, "O265": 2.276}, "iao_charge": 1.62, "iao_charge_in_the_clean_stack": 1.64}, {"atom": "Hf37", "bonds_angstrom": {"O89": 2.014, "O93": 2.034, "O72": 2.035, "O105": 2.068, "O67": 2.184, "O116": 2.248}, "iao_charge": 1.54, "iao_charge_in_the_clean_stack": 1.57}], "distances_across_the_defect_angstrom": {"Hf43–Hf37": 3.63, "Hf47–Hf37": 4.0, "Hf43–Hf47": 4.45}, "largest_move_of_a_host_atom_angstrom": {"within 5 Å": 0.68, "beyond": 0.12}, "localised_orbitals": [{"eV": 4.52, "spin": "both", "filling": 0.0, "share_on_the_near_atoms": 0.86, "largest_shares": {"Hf43": 0.34, "Hf47": 0.1, "O105": 0.1, "O93": 0.07}}, {"eV": 5.29, "spin": "both", "filling": 0.0, "share_on_the_near_atoms": 0.57, "largest_shares": {"Hf43": 0.31, "O111": 0.07, "Hf37": 0.05}}, {"eV": 5.44, "spin": "both", "filling": 0.0, "share_on_the_near_atoms": 0.53, "largest_shares": {"Hf43": 0.15, "Hf47": 0.09, "Hf37": 0.07, "Hf50": 0.05}}], "included_correction_for_periodic_images_eV": 0.14}], "passivated_in_HSE06": [{"charge": "+1", "net_spin_moment_mu_B": 0, "atoms": [{"atom": "F268", "bonds_angstrom": {"Hf43": 2.109, "Hf47": 2.209}, "bond_angles_degrees": [156.6], "iao_charge": -0.5}], "new_bonds_angstrom": {"Hf43–F268": 2.11, "Hf47–F268": 2.21}, "largest_move_of_a_host_atom_angstrom": {"within 5 Å": 0.17, "beyond": 0.14}, "included_correction_for_periodic_images_eV": 0.04, "near_atoms_angstrom": {"F268": [-0.05, 0.11, 0.09], "Hf43": [-2.14, -0.13, -0.06], "Hf47": [1.84, 1.05, 0.75], "O105": [2.11, -0.61, -1.31], "Hf37": [0.39, -0.93, -2.44], "O93": [-1.58, -1.12, -1.81], "O241": [0.82, 2.69, 0.63], "O253": [-1.73, -2.18, 0.77], "O116": [0.59, -2.75, -1.22], "O108": [-2.28, 1.66, -1.31], "O265": [2.63, -1.05, 1.34], "O89": [-0.04, 0.96, -3.02], "O245": [1.45, 0.95, 2.7], "O145": [0.9, -2.96, 1.29], "O141": [-2.74, 1.63, 1.28], "Hf41": [2.47, -2.4, -0.15], "O117": [3.02, 1.86, -0.95]}}, {"charge": "0", "net_spin_moment_mu_B": 1, "atoms": [{"atom": "F268", "bonds_angstrom": {"Hf47": 2.192, "Hf43": 2.206, "Hf37": 2.594}, "bond_angles_degrees": [94.8, 109.9, 151.7], "iao_charge": -0.51}, {"atom": "Hf43", "bonds_angstrom": {"O93": 2.08, "O111": 2.127, "O133": 2.168, "F268": 2.206, "O253": 2.263, "O108": 2.362, "O141": 2.392}, "iao_charge": 1.37, "iao_charge_in_the_clean_stack": 1.63}], "new_bonds_angstrom": {"Hf37–F268": 2.59, "Hf43–F268": 2.21, "Hf47–F268": 2.19}, "largest_move_of_a_host_atom_angstrom": {"within 5 Å": 0.22, "beyond": 0.11}, "hirshfeld_spins": {"Hf43": 0.5, "Hf50": 0.14}, "hyperfine_couplings_MHz": [{"atom": "F268", "isotope": "F-19", "isotropic": 25.4, "principal_values": [7.5, 8.3, 60.3]}, {"atom": "Hf43", "isotope": "Hf-177", "isotropic": -23.5, "principal_values": [-40.7, -24.1, -5.7]}, {"atom": "Hf39", "isotope": "Hf-177", "isotropic": 30.7, "principal_values": [29.5, 30.7, 31.7]}, {"atom": "O111", "isotope": "O-17", "isotropic": -3.6, "principal_values": [-19.6, 3.5, 5.4]}], "localised_orbitals": [{"eV": 4.42, "spin": "up", "filling": 1.0, "share_on_the_near_atoms": 0.6, "largest_shares": {"Hf43": 0.42, "O111": 0.1, "Hf50": 0.1}}], "included_correction_for_periodic_images_eV": 0.0}, {"charge": "−1", "net_spin_moment_mu_B": 0, "atoms": [{"atom": "F268", "bonds_angstrom": {"Hf43": 2.146, "Hf47": 2.184, "Hf37": 2.599}, "bond_angles_degrees": [94.2, 110.8, 154.8], "iao_charge": -0.5}, {"atom": "Hf48", "bonds_angstrom": {"O253": 1.94, "O121": 2.038, "O145": 2.121, "O116": 2.203, "O109": 2.239, "O233": 2.337, "Si171": 2.673}, "iao_charge": 1.32, "iao_charge_in_the_clean_stack": 1.55}, {"atom": "O248", "bonds_angstrom": {"Si189": 1.618, "Si171": 1.666}, "bond_angles_degrees": [133.9], "iao_charge": -0.92, "iao_charge_in_the_clean_stack": -0.88}, {"atom": "Si171", "bonds_angstrom": {"O142": 1.618, "O248": 1.666, "O135": 1.734, "Hf48": 2.673}, "bond_angles_degrees": [98.9, 99.8, 105.1, 106.5, 107.3, 133.8], "iao_charge": 1.11, "iao_charge_in_the_clean_stack": 1.77}, {"atom": "O253", "bonds_angstrom": {"Hf43": 1.912, "Hf48": 1.94}, "bond_angles_degrees": [165.3], "iao_charge": -0.68, "iao_charge_in_the_clean_stack": -0.85}], "new_bonds_angstrom": {"Hf37–F268": 2.6, "Hf43–F268": 2.15, "Hf47–F268": 2.18}, "broken_bonds_angstrom": {"Hf48–O248": 3.53, "Si171–O253": 2.75}, "largest_move_of_a_host_atom_angstrom": {"within 5 Å": 0.83, "beyond": 1.3}, "included_correction_for_periodic_images_eV": 0.06}], "higher_forms_with_the_passivant": {"charge +1": {"r²SCAN": [{"eV_higher": 0.79, "net_spin_moment_mu_B": 0, "new_bonds_angstrom": {"Hf37–F268": 2.31, "Hf43–F268": 2.02, "Hf47–O197": 2.4, "Hf47–O249": 2.14}, "broken_bonds_angstrom": {"Hf47–O105": 3.96, "Hf47–O265": 3.45}}]}, "charge 0": {"r²SCAN": [{"eV_higher": 0.22, "net_spin_moment_mu_B": 1, "new_bonds_angstrom": {"Hf43–F268": 2.13, "Hf47–F268": 2.12}}]}, "charge −1": {"r²SCAN": [{"eV_higher": 0.49, "net_spin_moment_mu_B": 0, "new_bonds_angstrom": {"Hf43–F268": 2.06, "Hf47–F268": 2.17}}, {"eV_higher": 0.84, "net_spin_moment_mu_B": 0, "new_bonds_angstrom": {"Hf37–F268": 2.51, "Hf43–F268": 2.26, "Hf47–F268": 2.18}, "broken_bonds_angstrom": {"Hf50–O255": 2.89}}]}}, "run_times": ["r²SCAN relaxation in our DFT code, 51 runs (266 to 268 atoms): 128 to 2,456 s each on 16 vCPUs (AMD EPYC, AMD EPYC 9755, AMD EPYC 9R45, Intel Xeon, Intel Xeon 6975P-C).", "search of the defect's forms with the learned potential PET-MAD, 6 runs (266 to 268 atoms): 175 to 336 s each on 16 vCPUs (AMD EPYC, Intel Xeon).", "r²SCAN single point with a search for lower states in our DFT code, 13 runs (266 to 268 atoms): 174 to 717 s each on 32 vCPUs (AMD EPYC, AMD EPYC 9755, Intel Xeon).", "r²SCAN rough single points on the proposed forms in our DFT code, 13 runs (266 to 268 atoms): 98 to 380 s each on 16 vCPUs (AMD EPYC, AMD EPYC 9R45, Intel Xeon, Intel Xeon 6975P-C).", "relaxations with a learned potential, and not DFT, 24 runs (266 to 268 atoms): 5 to 20 s each on one shared H100.", "HSE06 relaxation in our DFT code, 10 runs (267 to 268 atoms): 445 to 1,674 s each on 32 vCPUs (AMD EPYC, AMD EPYC 9755, Intel Xeon).", "HSE06 single point with a search for lower states in our DFT code, 4 runs (266 to 267 atoms): 60 to 66 s each on one H200.", "HSE06 relaxation in our DFT code, 5 runs (266 atoms): 22 to 52 s each on one H200.", "HSE06 single point with a search for lower states in our DFT code, 6 runs (266 to 268 atoms): 61 to 84 s each on one H100.", "HISS single point with a search for lower states in our DFT code, 5 runs (266 to 267 atoms): 83 to 113 s each on one H200.", "HISS single point with a search for lower states in our DFT code (266 atoms): 104 s on one H100.", "TASK single point with a search for lower states in our DFT code, 8 runs (266 to 267 atoms): 285 to 892 s each on 32 vCPUs (AMD EPYC, Intel Xeon).", "TASK single point with a search for lower states in our DFT code (267 atoms): 20 s on one H200.", "HSE06 single point with a search for lower states in our DFT code, 3 runs (267 atoms): 1,761 to 1,930 s each on 32 vCPUs (AMD EPYC, Intel Xeon).", "HISS single point with a search for lower states in our DFT code, 3 runs (267 atoms): 1,458 to 2,922 s each on 32 vCPUs (AMD EPYC, Intel Xeon).", "HSE06 relaxation in our DFT code (268 atoms): 64 s on one H100.", "r²SCAN relaxation in our DFT code (267 atoms): 19 s on one H100."]}